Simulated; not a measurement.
{"formula": "HfTaFe", "space_group": "I4mm", "property": "plasma frequency and Fermi velocity", "method": {"name": "r²SCAN", "program": "The DFT code and BoltzTraP2 26.3.1", "known_error": "In our tests on 28 metals, its plasma frequencies missed the measured ones by 13% in the median and were mostly too high, most of all in the magnets Fe and FeSn, at 1.7 and 2.6 times the measured."}, "notes": ["BoltzTraP2 interpolated the bands from 330 irreducible k-points. The sums over the Fermi surface are at 300 K, without spin–orbit coupling. The plasma frequency is Drude's, unscreened. All electrons are taken to have one mean free path λ, which isn't calculated. Correlations that make electrons heavier are left out.", "These are the figures of the magnetic order that is given, and can change much with that order.", "The remaining notes are on the crystal's structure and ground state.", "r²SCAN puts the magnetic metals Cr, Fe and Co too low in energy beside many of their compounds, so one that has been made can seem unstable, most of all where that element is among its competing phases.", "r²SCAN can give a metal moments that are too large, or that the real one lacks, and can choose the wrong order."], "values": {"plasma_frequency_eV": 4.79, "rms_fermi_velocity_1e5_m_per_s": 4.36, "resistivity_times_mean_free_path_1e-16_ohm_m2": 10.1, "lowest_plasma_frequency_eV": 4.3, "highest_plasma_frequency_eV": 5.02, "resistivity_times_mean_free_path_along_best_axis_1e-16_ohm_m2": 9.2, "resistivity_times_mean_free_path_along_worst_axis_1e-16_ohm_m2": 12.7, "spin_polarisation_of_current_percent": 9}, "structure": {"cell": {"a": 3.137, "c": 10.151}, "sites": [["Hf", "2a", 0, 0, 0], ["Ta", "2a", 0, 0, 0.304], ["Fe", "2a", 0, 0, 0.6647]], "relaxed_in": "r²SCAN", "starting_structure": "a calculated one from the Alexandria database"}, "ground_state": {"method": "r²SCAN", "program": "dft", "energy_above_hull_meV_per_atom": 96, "magnetic_order": "ferromagnetic"}, "notes_on_the_results": {"notes": ["The plasma frequency is 5.02 eV in the ab plane and 4.30 along c, with a root mean square of 4.79.", "The resistivity times λ is 9.20 × 10⁻¹⁶ Ω m² in the ab plane and 12.7 along c, with a harmonic mean of 10.1.", "The mean plasma frequency is 3.53 eV for the majority spin and 3.24 eV for the minority spin, which add in squares. In these sums the two spins have 0.33 and 0.43 states per eV and atom, with root-mean-square velocities of 4.88 and 3.92 × 10⁵ m/s. With one relaxation time, the current's spin polarisation is 9%, in favour of the majority spin."]}, "run_times": {"this_property": ["r²SCAN single point with band energies (3 atoms, 4,608 k-points, bands at 161 k-points, spin-polarised): 54 s on 4 vCPUs (Intel Xeon).", "r²SCAN single point with band energies, 2 runs (3 atoms, 4,608 k-points, spin-polarised): 16 s (bands at 330 k-points) and 18 s (bands at 320 k-points) on 16 vCPUs (AMD EPYC).", "BoltzTraP2, band interpolation and Boltzmann transport, 2 runs (3 atoms, 8 bands): 8 s (330 irreducible k-points) and 10 s (161 irreducible k-points) on 4 vCPUs (Intel Xeon).", "Together these used 14 vCPU-minutes."]}}